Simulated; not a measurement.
{"formula": "Cu2PtSe4", "space_group": "Imma", "property": "plasma frequency and Fermi velocity", "method": {"name": "r²SCAN", "program": "The DFT code and BoltzTraP2 26.3.1", "known_error": "In our tests on 28 metals, its plasma frequencies missed the measured ones by 13% in the median and were mostly too high, most of all in the magnets Fe and FeSn, at 1.7 and 2.6 times the measured."}, "notes": ["BoltzTraP2 interpolated the bands from 129 irreducible k-points. The sums over the Fermi surface are at 300 K, without spin–orbit coupling. The plasma frequency is Drude's, unscreened. All electrons are taken to have one mean free path λ, which isn't calculated. Correlations that make electrons heavier are left out."], "values": {"plasma_frequency_eV": 2.51, "rms_fermi_velocity_1e5_m_per_s": 3.11, "resistivity_times_mean_free_path_1e-16_ohm_m2": 25.9, "lowest_plasma_frequency_eV": 1.98, "highest_plasma_frequency_eV": 2.97, "resistivity_times_mean_free_path_along_best_axis_1e-16_ohm_m2": 20.2, "resistivity_times_mean_free_path_along_worst_axis_1e-16_ohm_m2": 37.4}, "structure": {"cell": {"a": 7.051, "b": 7.328, "c": 10.796}, "sites": [["Cu", "4c", 0.25, 0.25, 0.25], ["Cu", "4e", 0, 0.25, 0.6478], ["Pt", "4a", 0, 0, 0], ["Se", "8h", 0, 0.02, 0.2317], ["Se", "8i", 0.2437, 0.25, 0.0041]], "relaxed_in": "r²SCAN", "starting_structure": "a calculated one from the Alexandria database"}, "ground_state": {"method": "r²SCAN", "program": "dft", "energy_above_hull_meV_per_atom": 51, "magnetic_order": "none"}, "notes_on_the_results": {"notes": ["The plasma frequency is 2.97 eV along b, 2.46 along c and 1.98 along a, with a root mean square of 2.51. On their own k-mesh, these sums have 0.50 states per eV and atom at the Fermi level.", "The resistivity times λ is 20.2 × 10⁻¹⁶ Ω m² along b, 25.2 along c and 37.4 along a, with a harmonic mean of 25.9."]}, "run_times": {"this_property": ["r²SCAN single point with band energies, 3 runs (14 atoms, 180 k-points): from 15 s (bands at 58 k-points) to 30 s (bands at 320 k-points) on 16 vCPUs, summing to 66 s.", "BoltzTraP2, band interpolation and Boltzmann transport, 2 runs (14 atoms, 9 bands): 3 s (58 irreducible k-points) and 4 s (129 irreducible k-points) on 4 vCPUs (AMD EPYC).", "Together these used 18 vCPU-minutes."]}}